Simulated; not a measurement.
{"formula": "Cu6GaGe", "space_group": "P-6m2", "property": "optical response and colour of a metal", "method": {"name": "r²SCAN", "program": "dft", "known_error": "In our tests on 21 metals, its reflectance near 633 nm missed the measured one by 4 percentage points in the median, but by 19 to 28 in copper, TiN and AuAl₂, and in an earlier test by 38 in VN."}, "notes": ["The spectrum is that of independent particles, without local fields or spin–orbit coupling. The free electrons' damping isn't calculated, but taken as 0.1 eV. The transitions between bands are smeared by 0.1 eV, and their lifetimes, which would smooth peaks and dips, are left out.", "A reflectance is a flat surface's at normal incidence, and the colour is that of its mirror reflection in daylight. They and ε are means over polarisations. The film is free-standing and has that mean ε, and the sunlight is AM1.5G. The sphere is far smaller than the wavelength, and a value for a range is a mean over photon energy. The dip is the lowest clear local minimum from 390 to 750 nm, and its place is only rough.", "r²SCAN puts the filled d bands of Cu too high, so any transitions from them begin too low, in a true metal by some tenths of an eV.", "The lowest plasmon is taken as the first energy at which ε₁ rises through zero with an ε₂ under 2, or under 5 if that zero is sharp. The strongest peak of energy loss can lie far higher. Over 8 eV ε₁ often grazes zero, so the plasmon can be many eV wide, and another zero could have counted. Its energy hasn't been tested against measurement."], "values": {"unscreened_plasma_energy_of_free_electrons_eV": 7.48, "least_unscreened_plasma_energy_over_polarisations_eV": 7.2, "polarisation_of_plasmon_and_onset": "none, as they are those of the mean ε", "lowest_plasmon_eV": 15.08, "interband_onset_eV": null, "reflectance_percent": {"450 nm": 53, "550 nm": 64, "633 nm": 54, "650 nm": 54}, "permittivity_at_633_nm": {"ε1": -3.4, "ε2": 15}, "dip_in_reflectance": {"wavelength_nm": 420, "reflectance_percent": 47}, "interband_ε2": {"0.5 eV": 91, "0.75 eV": 41, "1 eV": 18, "1.25 eV": 9.4, "1.5 eV": 5.6, "2 eV": 16, "3 eV": 9.9, "5 eV": 8.4}, "plasmonic_quality_−ε1/ε2_at_633_nm": 0.23, "colour_CIELAB": {"L*": 83, "a*": -8, "b*": 7, "C*": 10}, "sunlight_absorbed_by_an_opaque_piece_percent": 26, "daylight_through_a_10_nm_film_percent": 27, "width_of_hyperbolic_range_eV": 0.0, "absorption_of_a_small_sphere_in_water_um2_per_um3": {"400 to 700 nm": 22, "700 to 1350 nm": 3.3}, "mean_interband_ε2_from_800_to_2500_nm": 27}, "structure": {"cell": {"a": 5.212, "c": 4.169}, "sites": [["Cu", "3j", 0.5021, 0.4979, 0], ["Cu", "3k", 0.8321, 0.1679, 0.5], ["Ga", "1a", 0, 0, 0], ["Ge", "1d", "1/3", "2/3", 0.5]], "relaxed_in": "r²SCAN", "starting_structure": "a calculated one from the Alexandria database"}, "ground_state": {"method": "r²SCAN", "program": "dft", "energy_above_hull_meV_per_atom": 16, "magnetic_order": "none"}, "notes_on_the_results": {"notes": ["The free electrons' plasma energy is 7.48 eV (7.2 across c and 8.0 along c). With the transitions between bands, the lowest plasmon lies at 15.08 eV, where the mean ε₁ rises through zero and ε₂, with the free electrons' part, is 1.0.", "Up to 8 eV, the mean ε₂ of the transitions between bands has local peaks of 18 at 2.1 eV and 12 at 3.3 eV. It is already over 1 at 0.3 eV, the lowest energy that is looked at, so no onset is given. A clear window, in which it stays under 1 just above the plasmon, is looked for only where the plasmon lies under 5 eV.", "Between 0.5 and 5 eV, a small sphere of it in water absorbs with its most prominent peak at 1.79 eV, where its cross-section for each volume is 18 μm² per μm³ and ε is −5.3 + 9.1i for the polarisation that absorbs most. By 5 eV that cross-section has risen further, to 61. The sphere's plasmon needs ε₁ near −3.5 and a small ε₂."]}, "run_times": {"this_property": ["r²SCAN single point with independent-particle optics (8 atoms, 891 k-points, 104 bands, k·p interpolation between the k-points): 88 s on 4 vCPUs (AMD EPYC)."]}}